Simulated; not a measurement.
{"formula": "K3NdP2S8", "space_group": "P2_1/c", "property": "effective masses", "method": {"name": "r²SCAN+rVV10 without spin–orbit coupling or phonons, as the bare bands' conductivity masses, averaged over each edge's carriers at 300 K", "program": "Our DFT code and BoltzTraP2 26.3.1", "known_error": "We have no test with 4f electrons in the core, and in our tests against HSE06 with spin–orbit coupling, r²SCAN's mean masses were 8% off for the electrons of 12 semiconductors and 13% off for the holes of nine, which were mostly too light."}, "notes": ["A carrier's mass is the harmonic mean over directions.", "The distance to the next band is the least at one k-point, among the states within 0.1 eV of the edge.", "Real 4f levels, which are left out, can lie within the gap, and then take the place of a band edge.", "Values are capped at 50 mₑ. A heavier mass is only rough, and the interpolation's noise can make it far too light.", "Coordinates of k are in the reciprocal axes of the conventional cell.", "The remaining notes are on the crystal's structure and ground state.", "Nd is calculated as trivalent, with its 4f electrons held in the core, so their moment and levels are left out. Its PAW file is pslibrary's, regenerated with an added f projector that was set by agreement with VASP.", "The gap in r²SCAN+rVV10 is usually too narrow, but the 4f levels that are left out, above all Pr's and Tb's, can really lie inside a wide gap, and make the real one narrower still."], "values": {"electron_mass_mₑ": 1.4, "electron_masses_by_direction_mₑ": {"at 23° from a": 0.69, "at 21° from [10−1]": 1.3, "along b": "over 50"}, "electron_density_of_states_mass_mₑ": 2.7, "effective_density_of_conduction_states_at_300_K_per_cm3": 1.1e+20, "conduction_bottom_at": "near k = (0.47, 0.04, −0.46)", "distance_to_the_next_conduction_band_eV": 0.0, "hole_mass_mₑ": 1.4, "hole_masses_by_direction_mₑ": {"at 2° from [101]": 0.55, "along [10−1]": 3.8, "along b": 24}, "hole_density_of_states_mass_mₑ": 3.3, "effective_density_of_valence_states_at_300_K_per_cm3": 1.5e+20, "valence_top_at": "near k = (0.47, 0.04, −0.46)", "distance_to_the_next_valence_band_eV": 0.0}, "structure": {"cell": {"a": 9.086, "b": 16.766, "c": 9.46, "beta": 89.63}, "sites": [["K", "4e", 0.1221, 0.2127, 0.1239], ["K", "4e", 0.2321, 0.0298, 0.5164], ["K", "4e", 0.3801, 0.7056, 0.8734], ["Nd", "4e", 0.2735, 0.5151, 0.4714], ["P", "4e", 0.0247, 0.5986, 0.724], ["P", "4e", 0.4927, 0.1024, 0.2486], ["S", "4e", 0.0423, 0.0225, 0.181], ["S", "4e", 0.0671, 0.6259, 0.9262], ["S", "4e", 0.1621, 0.66, 0.5908], ["S", "4e", 0.189, 0.1278, 0.8205], ["S", "4e", 0.2875, 0.6179, 0.2211], ["S", "4e", 0.3737, 0.1777, 0.3679], ["S", "4e", 0.4481, 0.5177, 0.7602], ["S", "4e", 0.461, 0.1241, 0.0358]], "relaxed_in": "r²SCAN+rVV10", "starting_structure": "a measured one from the Crystallography Open Database"}, "ground_state": {"method": "r²SCAN+rVV10", "program": "our DFT code", "energy_above_hull_meV_per_atom": 0, "magnetic_order_without_4f_moments": "none"}, "notes_on_the_results": {"notes": ["Electrons, whose edge lies at a point near k = (0.47, 0.04, −0.46): 0.69 mₑ at 23° from a, 1.33 at 21° from [10−1] and 93 along b, with a harmonic mean of 1.35. Their density-of-states mass, with all bands and valleys, is 2.74 mₑ. Two bands meet at the edge, to within 5 meV."]}, "run_times": {"this_property": ["Our DFT code, r²SCAN+rVV10 single point with band energies, 6 runs (56 atoms, 8 k-points): from 26 s (bands at 20 k-points) to 3.1 min (bands at 320 k-points) on 16 vCPUs (AMD EPYC), summing to 11 min.", "BoltzTraP2, band interpolation and Boltzmann transport (56 atoms, 14 bands, 379 irreducible k-points): 4 s on 4 vCPUs (Intel Xeon).", "Together these used 3.0 vCPU-hours."]}}